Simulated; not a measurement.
{"material": "Pt₂Si on InAs(110)", "family": "semiconductors under one contact", "design": {"semiconductor": "InAs", "face": "(110)", "contact": "Pt2Si"}, "name": "Pt₂Si on InAs(110)", "semiconductor": "InAs", "semiconductor_face": "(110)", "contact": "Pt2Si", "contact_structure": "ThH₂ type", "contact_space_group": "I4/mmm", "spin": "none, so any magnetic order is left out", "terminating_element": null, "segregated_element": null, "method": "Periodic cells of alternating semiconductor and contact, each with two interfaces and its own orientation of the contact, which takes the strain. The learned potential PET-MAD chose each cell's endings and arrangement. Our DFT code then relaxed all but the semiconductor's middle in r²SCAN (PAW, 480 eV). A barrier joins r²SCAN's Fermi level to the bulk's HSE06 band edges through the electrostatic potential in that middle, with spin–orbit coupling in the valence edge. It and the interface energy are means of the cell's two interfaces. The interface energy is against the bulk semiconductor and the strained contact, whose strain energy is the learned potential's, at the chemical potentials given, which are in the middle of any range that is left free, and against the pure element for any added atoms. That with no reservoir has each cell at the potentials that favour it least, of those that the two crystals allow. A relaxation has settled once its forces are under 0.12 eV/Å and the next step promises under 0.03 eV, or once they are under 0.35 eV/Å and two steps have gained under 0.03 eV.", "check_against_measurements": {"summary": "The calculated electron barriers were compared with 84 published values, for cleanly laid metals and a few silicides on 16 semiconductors, and their difference between two semiconductors under one contact was 0.42 eV off (root mean square), or 0.38 eV without two partly finished cases. Diamond, SiC, GaN and ZnO were then set aside, as their barriers had been 0.6 to 1.2 eV off in separate checks of changing the contact, and on the other eleven it was 0.30 eV off, against 0.58 eV for predicting none, with barriers that were 0.16 eV too low on average, and nearly 0.4 eV on ZnS, ZnTe and CdTe. The difference between two contacts on one III–V crystal was worse than predicting none, and so was that between two nitrides or other such compounds on Si or Ge. On Ge, counting a later comparison, six of the seven contacts that were calculated under 0.35 eV measure 0.49 to 0.60. The ordered alloys, InAs, GaSb, AlSb, AlP, BP, BAs, BeTe, CdSe, the polar faces of CdS, compound contacts on any of these but Si and Ge, hole barriers, interface energies and the effect of changing the face are unchecked.", "properties": {"electron barrier": {"bar": "missed, with an error in a change of 0.42 eV, against a bar of 0.40 and 1.50 for predicting no change, once two partly finished cases are counted", "least_change_taken_as_resolved": "0.45 eV"}}, "failed": {"a barrier's change between two contacts on one III–V crystal": "an error in a change of 0.22 eV, against a bar of 0.40 and 0.17 for predicting no change", "a barrier's change between two nitrides or other such compounds on Si or Ge": "an error in a change of 0.36 eV, against a bar of 0.40 and 0.26 for predicting no change"}}, "notes": ["with one cell, the barrier is that of the arrangement found, and another search could give a different one", "arsenic's chemical potential is against its layers as r²SCAN relaxed them, which lie much further apart than in grey arsenic", "every interface is clean and at 0 K; the search lets the outer 3 to 4 Å of each crystal mix, which for a reactive metal can take up most or all of the contact, as that may be only 11 Å thick", "the search is short and can miss the lowest arrangement, and the barriers have no image lowering or band bending", "the k-mesh is shifted to leave out the zone's centre, so states at a band's very edge aren't sampled; a negative barrier means that the Fermi level lies in the band, and its size is rough", "VASP supplied the band edges' small steps from the k-mesh to the true extrema, and the spin–orbit shift"], "caution": "Some of these results are doubtful; see the notes after them.", "electron_barrier_eV": -0.54, "hole_barrier_eV": 0.79, "hse06_band_gap_eV": 0.25, "interface_energy_J_per_m2": 1.03, "interface_energy_with_no_reservoir_J_per_m2": 1.54, "values_are": "means over the cells", "cells_without_a_result": 0, "barrier_standard_error_eV": 0.14, "barrier_standard_error_is": "from the 0.14 eV by which such a contact's cells usually scatter", "chemical_potentials_against_the_elements_eV": {"In": -0.39, "As": -0.39, "Pt": -0.58, "Si": -1.16}, "cells": [{"contact_face": "(110)", "contact_strains_percent": [3.3, 2.5], "area_angstrom2": 105.5, "formula": "As52In53Pt59Si24", "electron_barrier_eV": -0.54, "hole_barrier_eV": 0.79, "interface_energy_J_per_m2": 1.03, "rough_electron_barriers_at_the_semiconductors_upper_and_lower_faces_from_the_field_in_its_middle_eV": [-0.49, -0.6], "k_mesh": [4, 2, 1], "largest_force_eV_per_angstrom": 0.118, "relaxation_settled": true, "thickest_mixed_layer_angstrom": 1.1, "contact_atoms": 83, "contact_atoms_over_3.6_angstrom_from_the_semiconductors": 50, "structure_from_the_learned_potential": {"lattice_angstrom": [[0.0, 6.108, 0.0], [-17.276, 0.0, 0.0], [-6.347, -2.122, 40.694]], "species": ["Pt", "Pt", "Pt", "Pt", "Pt", "Pt", "Pt", "Pt", "Pt", "Pt", "Pt", "Pt", "Si", "Si", "Si", "Si", "Si", "Si", "Pt", "In", "Pt", "Pt", "Pt", "Pt", "Pt", "Pt", "Pt", "Pt", "Pt", "In", "In", "In", "As", "In", "As", "As", "As", "As", "As", "As", "In", "As", "In", "In", "In", "In", "In", "As", "As", "In", "As", "As", "In", "As", "As", "As", "As", "In", "In", "In", "In", "In", "As", "In", "As", "In", "As", "In", "As", "In", "As", "In", "As", "In", "As", "In", "As", "In", "As", "In", "As", "In", "As", "In", "As", "In", "As", "In", "As", "In", "As", "In", "As", "In", "As", "In", "As", "In", "As", "In", "As", "In", "As", "In", "As", "In", "As", "In", "As", "In", "As", "In", "As", "In", "In", "As", "As", "In", "As", "In", "As", "As", "In", "In", "As", "In", "In", "As", "In", "Pt", "In", "As", "As", "As", "Pt", "Pt", "Pt", "Pt", "Pt", "Pt", "Pt", "Pt", "Pt", "Pt", "Pt", "Pt", "Si", "Si", "Si", "Si", "Si", "Si", "Pt", "Pt", "Pt", "Pt", "Pt", "Pt", "Pt", "Pt", "Pt", "Pt", "Pt", "Pt", "Si", "Si", "Si", "Si", "Si", "Si", "Pt", "Pt", "Pt", "Pt", "Pt", "Pt", "Pt", "Pt", "Pt", "Pt", "Pt", "Pt", "Si", "Si", "Si", "Si", "Si", "Si"], "cartesian_positions_angstrom": [[-13.986, 6.014, -18.662], [-16.769, 6.034, -18.706], [-8.13, 0.028, -18.591], [-8.224, 3.058, -18.538], [-11.092, -0.016, -18.57], [-16.768, 2.939, -18.63], [-2.285, 2.863, -18.588], [-2.315, 6.029, -18.59], [-5.198, 5.881, -18.529], [-13.913, 2.964, -18.57], [-11.12, 3.011, -18.496], [-5.218, 2.835, -18.439], [-3.613, 4.412, -17.383], [-9.647, 4.637, -17.32], [-15.42, 4.454, -17.306], [-12.596, 1.223, -17.171], [-0.853, 1.384, -17.212], [-6.968, 1.613, -17.083], [-4.834, 1.168, -16.153], [-6.393, 4.973, -16.094], [-14.004, 5.802, -15.908], [-16.668, 6.056, -15.938], [-12.911, 3.145, -15.928], [-8.628, 0.295, -15.858], [-17.185, 3.203, -15.899], [-8.405, 3.192, -15.755], [-11.293, 5.673, -15.757], [-2.152, 5.876, -15.778], [-4.241, 3.616, -15.234], [-10.695, 2.072, -14.68], [-15.078, 1.928, -14.737], [-2.073, 2.269, -14.43], [-4.085, 5.805, -14.284], [-6.408, 2.33, -14.166], [-9.478, 4.816, -14.125], [-0.526, 4.88, -14.152], [-12.832, 4.747, -14.057], [-10.836, 1.633, -11.999], [-15.101, 1.55, -12.047], [-2.047, 1.647, -11.824], [-8.796, 6.106, -11.789], [-6.544, 1.42, -11.749], [0.036, 0.029, -11.76], [-12.938, 0.076, -11.724], [-4.214, 0.194, -11.616], [-15.091, 3.021, -9.804], [-10.806, 3.046, -9.74], [-4.299, 4.55, -9.694], [-8.666, 4.568, -9.685], [-6.505, 3.091, -9.693], [-12.955, 4.557, -9.691], [-17.205, 4.584, -9.67], [-2.089, 3.119, -9.643], [-15.094, 1.55, -7.601], [-10.808, 1.527, -7.584], [-6.478, 1.53, -7.57], [-2.146, 1.516, -7.561], [-4.32, 6.118, -7.531], [-12.962, 6.108, -7.531], [-8.649, 0.017, -7.527], [-17.237, 0.027, -7.516], [-10.797, 3.054, -5.399], [-12.957, 4.581, -5.399], [-6.478, 3.054, -5.399], [-8.638, 4.581, -5.399], [-2.16, 3.054, -5.399], [-4.319, 4.581, -5.399], [-15.116, 3.054, -5.399], [0.0, 4.581, -5.399], [-8.638, 0.0, -3.239], [-10.797, 1.527, -3.239], [-4.319, 0.0, -3.239], [-6.478, 1.527, -3.239], [0.0, 0.0, -3.239], [-2.16, 1.527, -3.239], [-12.957, 0.0, -3.239], [-15.116, 1.527, -3.239], [-6.478, 3.054, -1.08], [-8.638, 4.581, -1.08], [-2.16, 3.054, -1.08], [-4.319, 4.581, -1.08], [-15.116, 3.054, -1.08], [0.0, 4.581, -1.08], [-10.797, 3.054, -1.08], [-12.957, 4.581, -1.08], [-4.319, 0.0, 1.08], [-6.478, 1.527, 1.08], [0.0, 0.0, 1.08], [-2.16, 1.527, 1.08], [-12.957, 0.0, 1.08], [-15.116, 1.527, 1.08], [-8.638, 0.0, 1.08], [-10.797, 1.527, 1.08], [-2.16, 3.054, 3.239], [-4.319, 4.581, 3.239], [-15.116, 3.054, 3.239], [0.0, 4.581, 3.239], [-10.797, 3.054, 3.239], [-12.957, 4.581, 3.239], [-6.478, 3.054, 3.239], [-8.638, 4.581, 3.239], [0.0, 0.0, 5.399], [-2.16, 1.527, 5.399], [-12.957, 0.0, 5.399], [-15.116, 1.527, 5.399], [-8.638, 0.0, 5.399], [-10.797, 1.527, 5.399], [-4.319, 0.0, 5.399], [-6.478, 1.527, 5.399], [-6.436, 3.134, 7.458], [-0.012, 4.528, 7.527], [-2.202, 3.077, 7.53], [-8.662, 4.509, 7.536], [-15.123, 3.039, 7.558], [-10.828, 3.007, 7.569], [-4.308, 4.653, 7.577], [-12.966, 4.562, 7.627], [-0.132, 0.056, 9.544], [-6.43, 1.579, 9.58], [-8.486, 6.046, 9.634], [-10.739, 1.392, 9.688], [-15.192, 1.502, 9.727], [-13.008, 6.097, 9.78], [-4.232, 0.035, 9.798], [-2.138, 1.707, 9.814], [-4.063, 4.138, 11.88], [-7.164, 2.469, 11.902], [-0.842, 5.03, 12.052], [-10.508, 2.375, 12.082], [-1.83, 2.564, 12.09], [-15.848, 2.286, 12.15], [-13.087, 5.409, 12.421], [-7.667, 5.503, 12.358], [-3.646, 0.891, 12.743], [-8.93, 3.868, 13.77], [-0.12, 0.706, 13.8], [-6.137, 4.072, 13.778], [-6.03, 0.841, 13.793], [-11.703, 3.935, 13.866], [-14.443, 3.911, 13.866], [-8.9, 0.911, 13.832], [-14.469, 0.755, 13.908], [-11.716, 0.776, 13.911], [-17.22, 3.793, 13.921], [-2.435, 5.293, 14.034], [-3.735, 2.69, 14.336], [-1.477, 2.358, 15.137], [-13.082, 2.362, 15.207], [-10.234, 5.427, 15.212], [-15.926, 5.42, 15.239], [-4.551, 5.391, 15.173], [-7.388, 2.379, 15.204], [-2.986, 0.852, 16.468], [-8.792, 3.905, 16.583], [-0.098, 0.858, 16.602], [-5.878, 0.858, 16.563], [-5.901, 3.871, 16.539], [-11.647, 3.893, 16.646], [-14.494, 3.885, 16.647], [-8.785, 0.842, 16.599], [-14.511, 0.852, 16.679], [-11.647, 0.855, 16.686], [-0.082, 3.875, 16.646], [-2.97, 4.003, 16.608], [-15.932, 2.391, 18.02], [-13.072, 5.428, 18.031], [-4.373, 2.381, 17.893], [-1.526, 5.454, 17.954], [-10.195, 2.373, 18.005], [-7.302, 5.428, 17.927], [-0.099, 3.928, 19.388], [-14.507, 0.865, 19.427], [-5.855, 3.887, 19.263], [-2.973, 0.864, 19.312], [-11.616, 3.886, 19.399], [-8.741, 0.832, 19.338], [-14.49, 3.912, 19.397], [-11.619, 0.839, 19.447], [-2.976, 3.906, 19.32], [-0.117, 0.869, 19.371], [-8.735, 3.899, 19.345], [-5.85, 0.846, 19.303], [-1.558, 2.385, 20.731], [-15.981, 5.488, 20.776], [-7.282, 2.356, 20.68], [-4.408, 5.452, 20.661], [-13.038, 2.365, 20.795], [-10.169, 5.399, 20.76]]}, "structure_relaxed_in_r2scan": {"lattice_angstrom": [[0.0, 6.108, 0.0], [-17.276, 0.0, 0.0], [-6.291, -2.108, 40.753]], "species": ["Pt", "Pt", "Pt", "Pt", "Pt", "Pt", "Pt", "Pt", "Pt", "Pt", "Pt", "Pt", "Si", "Si", "Si", "Si", "Si", "Si", "Pt", "In", "Pt", "Pt", "Pt", "Pt", "Pt", "Pt", "Pt", "Pt", "Pt", "In", "In", "In", "As", "In", "As", "As", "As", "As", "As", "As", "In", "As", "In", "In", "In", "In", "In", "As", "As", "In", "As", "As", "In", "As", "As", "As", "As", "In", "In", "In", "In", "In", "As", "In", "As", "In", "As", "In", "As", "In", "As", "In", "As", "In", "As", "In", "As", "In", "As", "In", "As", "In", "As", "In", "As", "In", "As", "In", "As", "In", "As", "In", "As", "In", "As", "In", "As", "In", "As", "In", "As", "In", "As", "In", "As", "In", "As", "In", "As", "In", "As", "In", "As", "In", "In", "As", "As", "In", "As", "In", "As", "As", "In", "In", "As", "In", "In", "As", "In", "Pt", "In", "As", "As", "As", "Pt", "Pt", "Pt", "Pt", "Pt", "Pt", "Pt", "Pt", "Pt", "Pt", "Pt", "Pt", "Si", "Si", "Si", "Si", "Si", "Si", "Pt", "Pt", "Pt", "Pt", "Pt", "Pt", "Pt", "Pt", "Pt", "Pt", "Pt", "Pt", "Si", "Si", "Si", "Si", "Si", "Si", "Pt", "Pt", "Pt", "Pt", "Pt", "Pt", "Pt", "Pt", "Pt", "Pt", "Pt", "Pt", "Si", "Si", "Si", "Si", "Si", "Si"], "cartesian_positions_angstrom": [[-14.009, 6.014, -18.678], [-16.807, 6.01, -18.722], [-8.198, 0.018, -18.54], [-8.255, 3.056, -18.514], [-11.124, -0.032, -18.561], [-16.82, 2.919, -18.685], [-2.339, 2.848, -18.573], [-2.349, 5.984, -18.582], [-5.231, 5.805, -18.474], [-13.951, 2.988, -18.626], [-11.15, 3.049, -18.492], [-5.257, 2.848, -18.426], [-3.638, 4.374, -17.288], [-9.71, 4.638, -17.239], [-15.442, 4.423, -17.334], [-12.629, 1.173, -17.142], [-0.89, 1.373, -17.189], [-7.023, 1.606, -17.044], [-4.883, 1.227, -16.163], [-6.406, 4.974, -16.024], [-14.038, 5.753, -15.928], [-16.742, 5.976, -15.95], [-12.849, 3.157, -16.012], [-8.643, 0.261, -15.781], [-17.085, 3.167, -15.938], [-8.463, 3.195, -15.728], [-11.338, 5.693, -15.676], [-2.181, 5.921, -15.782], [-4.273, 3.638, -15.112], [-10.742, 2.078, -14.682], [-15.021, 1.893, -14.804], [-2.078, 2.281, -14.466], [-4.141, 5.857, -14.298], [-6.459, 2.288, -14.182], [-9.56, 4.776, -14.041], [-0.624, 4.777, -14.143], [-12.947, 4.714, -14.036], [-10.816, 1.652, -11.98], [-15.082, 1.557, -12.066], [-1.988, 1.642, -11.841], [-8.769, 6.125, -11.836], [-6.504, 1.414, -11.733], [0.074, -0.017, -11.857], [-12.916, 0.082, -11.763], [-4.157, 0.2, -11.648], [-15.082, 3.015, -9.831], [-10.791, 3.071, -9.744], [-4.27, 4.55, -9.708], [-8.648, 4.595, -9.696], [-6.489, 3.106, -9.707], [-12.949, 4.573, -9.697], [-17.182, 4.604, -9.687], [-2.053, 3.113, -9.672], [-15.083, 1.561, -7.594], [-10.797, 1.535, -7.578], [-6.462, 1.541, -7.567], [-2.133, 1.523, -7.559], [-4.303, 6.112, -7.556], [-12.955, 6.109, -7.547], [-8.633, 0.025, -7.542], [-17.223, 0.027, -7.537], [-10.797, 3.054, -5.399], [-12.957, 4.581, -5.399], [-6.478, 3.054, -5.399], [-8.638, 4.581, -5.399], [-2.16, 3.054, -5.399], [-4.319, 4.581, -5.399], [-15.116, 3.054, -5.399], [0.0, 4.581, -5.399], [-8.638, 0.0, -3.239], [-10.797, 1.527, -3.239], [-4.319, 0.0, -3.239], [-6.478, 1.527, -3.239], [0.0, 0.0, -3.239], [-2.16, 1.527, -3.239], [-12.957, 0.0, -3.239], [-15.116, 1.527, -3.239], [-6.478, 3.054, -1.08], [-8.638, 4.581, -1.08], [-2.16, 3.054, -1.08], [-4.319, 4.581, -1.08], [-15.116, 3.054, -1.08], [0.0, 4.581, -1.08], [-10.797, 3.054, -1.08], [-12.957, 4.581, -1.08], [-4.319, 0.0, 1.08], [-6.478, 1.527, 1.08], [0.0, 0.0, 1.08], [-2.16, 1.527, 1.08], [-12.957, 0.0, 1.08], [-15.116, 1.527, 1.08], [-8.638, 0.0, 1.08], [-10.797, 1.527, 1.08], [-2.16, 3.054, 3.239], [-4.319, 4.581, 3.239], [-15.116, 3.054, 3.239], [0.0, 4.581, 3.239], [-10.797, 3.054, 3.239], [-12.957, 4.581, 3.239], [-6.478, 3.054, 3.239], [-8.638, 4.581, 3.239], [0.0, 0.0, 5.399], [-2.16, 1.527, 5.399], [-12.957, 0.0, 5.399], [-15.116, 1.527, 5.399], [-8.638, 0.0, 5.399], [-10.797, 1.527, 5.399], [-4.319, 0.0, 5.399], [-6.478, 1.527, 5.399], [-6.482, 3.126, 7.472], [-0.012, 4.576, 7.55], [-2.19, 3.103, 7.507], [-8.689, 4.528, 7.529], [-15.165, 3.026, 7.585], [-10.853, 3.012, 7.592], [-4.344, 4.623, 7.528], [-13.001, 4.568, 7.621], [-0.094, -0.037, 9.73], [-6.476, 1.599, 9.6], [-8.518, 6.054, 9.649], [-10.764, 1.409, 9.714], [-15.212, 1.525, 9.788], [-13.026, 6.103, 9.809], [-4.31, 0.022, 9.722], [-2.17, 1.547, 9.596], [-4.316, 4.279, 11.825], [-7.248, 2.442, 11.957], [-1.004, 4.609, 11.866], [-10.463, 2.352, 12.139], [-2.324, 2.546, 11.758], [-15.714, 2.367, 12.248], [-13.055, 5.416, 12.442], [-7.676, 5.455, 12.338], [-3.777, 0.93, 12.832], [-8.909, 3.862, 13.841], [0.017, 0.815, 13.909], [-6.129, 4.047, 13.825], [-6.082, 0.792, 13.793], [-11.666, 3.932, 13.923], [-14.374, 3.96, 13.971], [-8.878, 0.84, 13.889], [-14.394, 0.759, 13.976], [-11.662, 0.755, 13.96], [-17.182, 3.986, 13.928], [-2.298, 5.444, 13.895], [-3.451, 2.912, 14.234], [-1.336, 2.385, 15.121], [-13.034, 2.357, 15.266], [-10.213, 5.403, 15.304], [-15.873, 5.466, 15.337], [-4.434, 5.344, 15.113], [-7.36, 2.354, 15.198], [-2.928, 0.844, 16.455], [-8.759, 3.87, 16.645], [-0.071, 0.876, 16.696], [-5.833, 0.804, 16.55], [-5.886, 3.875, 16.56], [-11.619, 3.886, 16.725], [-14.451, 3.898, 16.742], [-8.74, 0.844, 16.653], [-14.467, 0.868, 16.76], [-11.606, 0.848, 16.75], [-0.043, 3.885, 16.674], [-2.982, 3.991, 16.647], [-15.894, 2.398, 18.096], [-13.046, 5.429, 18.119], [-4.37, 2.352, 17.866], [-1.516, 5.457, 17.976], [-10.171, 2.359, 18.076], [-7.279, 5.405, 17.958], [-0.08, 3.932, 19.429], [-14.482, 0.862, 19.511], [-5.829, 3.866, 19.299], [-2.957, 0.873, 19.318], [-11.596, 3.875, 19.486], [-8.728, 0.797, 19.396], [-14.469, 3.912, 19.501], [-11.596, 0.83, 19.518], [-2.96, 3.918, 19.352], [-0.096, 0.869, 19.444], [-8.718, 3.894, 19.408], [-5.841, 0.838, 19.308], [-1.545, 2.4, 20.764], [-15.986, 5.496, 20.859], [-7.285, 2.345, 20.72], [-4.38, 5.451, 20.688], [-13.007, 2.354, 20.887], [-10.18, 5.369, 20.88]]}}], "notes_on_the_results": {"notes": ["at electron barriers under 0.11 eV the Fermi level is inside r²SCAN's own conduction band, whose electrons may hold the barrier up", "the search could add or remove atoms at the chemical potentials given, as if from a reservoir, and the interface energy includes what that gained; had the two crystals been their only source, with pure elements left over, the same cells would give 1.54 J/m², or less if those elements reacted in turn", "the learned potential has this contact's own cell up to 4% from r²SCAN's, so its choice of cells, and the strain energy that the interface energy rests on, are less sure"]}, "run_times": ["structure search with the learned potential PET-MAD (188 atoms): 1,200 s on 16 vCPUs (AMD EPYC).", "r²SCAN relaxation in our DFT code (188 atoms): 849 s on 60 vCPUs (Intel Xeon).", "r²SCAN single point in our DFT code (188 atoms): 988 s on 60 vCPUs (Intel Xeon)."]}